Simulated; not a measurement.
{"film": "amorphous Ga₂O₃", "gas": "HBr", "bond": "Ga–O", "reaction": "Ga–O + HBr → Ga–Br + H–O", "method": "Plane-wave PAW DFT in VASP 6.6.1, at Γ, in fixed periodic cells with one molecule and no spin. The learned potential PET-MAD, with D3(BJ), proposed paths from each bond's roomiest sides, chose the bonds that DFT repeats, and chose the optimiser's steps. r²SCAN+rVV10 converged every minimum and saddle on its own forces at 400 eV, and relaxed down both sides of each saddle. Vibrations, and the energies that an outcome or a doubt quotes, are also at those settings. The other energies are single points at those structures, at 600 eV and with harder PAW datasets for most non-metals, in r²SCAN+rVV10, r²SCAN, rev-vdW-DF2 and PBE0-D3(BJ), of which the last three may prefer other structures. The top and the products were also tried as a triplet and with opposed spins, in r²SCAN+rVV10.", "cells": "The film is modelled by 6 periodic cells, with no surface, which were chosen from 8 for a low energy and a wide gap. First the learned potential PET-MAD-S 1.6 quenched them from the melt at a median of about 50 K/ps, with springs to keep hot anions from pairing. r²SCAN, in an earlier build of our DFT code, then aged each by keeping whichever of over 100 local disturbances lowered it, and r²SCAN+rVV10 relaxed it to zero stress. This record uses 3 of them, with their atoms relaxed again in VASP.", "atoms_in_a_cell": {"Ga": 42, "O": 63}, "check_against_measurements": "These reactions missed our check against the literature, which is thin, and covers only H₂O and H₂ at Si–O, Ge–O, Si–Si and Si–N. With zero-point energies, r²SCAN+rVV10's lowest energies of reaction were 0.5 to 1.6 eV under four measured enthalpies, in silica, a sodium silicate and amorphous silicon, with one sign right. That mean error of 1.1 eV, or 530% of their size, misses both our first mark of 35% and the looser 0.3 eV that replaced it. Looking afterwards, we found each measured value between our lowest and typical ones, so these quickly made cells' most strained bonds are probably weaker than those that such measurements see. Only two of three measured orders were right, as H₂ came out harder to free from silicon than from its nitride. Two barriers met their mark of 25% on average, which says little: H₂'s release from silicon was 36% too high, and SiO₂'s typical barrier for H₂O matched a value that a model only extrapolates from the growth of cracks.", "known_errors": "In 14 such reactions of small molecules, all four functionals put the top too low against CCSD(T), by 0.16 to 0.23 eV on average (12 to 18%). So their agreement doesn't bound the error, and a rate may be 10³ to 10⁴ times too high at 25 °C, though tunnelling would raise the true one. Their energies of reaction were 0.03 to 0.05 eV off (4 to 8%). At 26 bonds in films, none of them a sulphide or selenide, our second DFT code agreed in r²SCAN+rVV10 to about 0.01 eV (1 to 2%). So did a 2×2×2 mesh, but for In₂O₃ and silicon's Si–Si, where it was 0.05 to 0.08 eV higher (3 to 13%). The search can miss the molecule's lowest pose near a bond, which leaves a barrier too low. The rest is by the learned potential. In a cell twice as wide, tops moved by 0.05 eV on average (3%) and products by 0.08 eV (13%), mostly down. The choice of random bonds leaves a typical value unsure by about 0.2 eV (11% of a top, and 27% of an energy of reaction), and a lowest value depends on these cells' few most strained bonds. The search is less sure in a film with a metal. In three of six such cases, twice the effort found a top or products 0.3 to 0.4 eV lower (about half the lowest values' mean size). It moved medians by up to 0.4 eV (45% of their mean size) for H₂O, and by up to 1.9 eV (160%) for HBr in Al₂O₃, so a large molecule's typical values in a dense film mean little.", "definitions": "The molecule H–Y splits across one of the film's bonds M–X, to give M–Y and X–H. Here M is Ga, X is O, and Y is the molecule's Br. At a metal, Y usually ends among several cations, of which M is only one and needn't be the nearest, so a film's different bonds can give much the same products. Energies over the free gas include the strain of making room in a cell of fixed volume, which a surface would spare, and which can outweigh the bonds' own energies in a dense film or for a large molecule. The molecule reacts alone, inside the film. A second molecule, a surface, a charge or a radical can lower the barrier greatly. Other reactions, as where H goes to an atom that isn't bonded to M, weren't searched, and may be easier or end lower. These products too may lie lower once they have moved further apart. The top is the path's highest saddle, and the barrier counts from the lowest minimum found before it, which is usually the intact molecule near the bond or bound to M. Its way through the film to that minimum isn't included, and may be the slower step. The potential also proposed other forms of the molecule and of the products near the path's two ends, and the ways between those and the path weren't followed. The energy of reaction is that of the products' lowest form found. Where the film relaxed lower once the gas was taken away, energies count from that. Rates are for one bond, by harmonic transition-state theory, with no tunnelling or back reaction. Only the molecule, M, X and X's own H vibrate, none more softly than 60 cm⁻¹. A prefactor goes with the barrier as given, and so holds the zero-point term. The rate at 1 bar is the rate once there times the chance that a molecule is there, in equilibrium with an ideal gas, and free energies have each gas at 1 bar. The film needn't last at these temperatures.", "search": "The cells have 575 such bonds. The potential searched 24 at random, and 24 more whose tops or products were their cell's lowest in a quicker look at the rest. At the random ones it found the molecule falling apart once it was put there at 11, the molecule splitting at another bond first at 7, products that didn't last at 4, no path at 1 and a saddle at 1. Those counts aren't DFT's.", "summary_eV": {"the lowest top over the free gas": {"note": "Of the 5 bonds studied, the molecule falls apart with no barrier once it's put there at 4 and falls apart from a start with the bond already open at 1. The lowest start from which it falls apart lies about 0.1 eV over the free gas, in r²SCAN+rVV10. By the potential, the molecule splits at another bond first at 7 of 24 random bonds, so it may have easier ways to react."}, "the barrier at the bond with the lowest top": {"note": "Of the 5 bonds studied, the molecule falls apart with no barrier once it's put there at 4 and falls apart from a start with the bond already open at 1. By the potential, the molecule splits at another bond first at 7 of 24 random bonds, so it may have easier ways to react."}, "the lowest energy of reaction": {"r²SCAN+rVV10": -1.68, "r²SCAN": -1.22, "rev-vdW-DF2": -1.33, "PBE0-D3(BJ)": -1.72, "note": "M and X stay bonded."}, "a typical top over the free gas": {"note": "Of the 3 typical bonds studied, the molecule falls apart with no barrier once it's put there at 2 and falls apart from a start with the bond already open at 1."}, "a typical barrier": {"note": "None is given at a metal, where it would mostly measure dragging a bound molecule from another cation to a crowded bond."}, "a typical energy of reaction": {"r²SCAN+rVV10": 1.4, "r²SCAN": 1.85, "rev-vdW-DF2": 1.65, "PBE0-D3(BJ)": 1.34, "note": "It's over 3 bonds. The potential found a path of this reaction's own at only 12 of 24 random bonds. M and X stay bonded at 1 of them. A doubt at one of them: With the gas taken from the path's start, the film relaxes to a form 2.11 eV over its first, so energies over the bare film may be too high by as much. A doubt at one of them: With the gas taken from the path's start, the film relaxes to a form 0.21 eV over its first, so energies over the bare film may be too high by as much."}}, "methods_agree_on": {"the sign of the lowest energy of reaction": true, "the sign of a typical energy of reaction": true, "the order of their energies of reaction": true}, "bonds": [{"cell": 1, "atoms_M_and_X": [14, 69], "chosen_for": "a low top and low products", "outcome": "Once put beside the bond, the molecule falls apart with no barrier. It was let go from a structure that the potential had relaxed with the molecule held together, which is no minimum, and which r²SCAN+rVV10 at 400 eV puts about 0.1 eV over the free gas. The products' lowest form is 0.32 eV under the path's own end. M and X stay bonded in the products.", "over_the_free_gas_and_the_bare_film_eV": {"products": {"r²SCAN+rVV10": -1.68, "r²SCAN": -1.22, "rev-vdW-DF2": -1.33, "PBE0-D3(BJ)": -1.72}}, "r²SCAN+rVV10": {"zero-point_energies_to_add_eV": {"products": 0.16}, "bare_film": {"M's_neighbours_Å": "O 1.79, O 1.85, O 1.89, O 1.91", "X's_neighbours_Å": "Ga 1.79, Ga 1.81", "angles_at_X_from_M_degrees": [103], "distances_Å": {"M–X": 1.79}, "Bader_charges": {"M": 1.9, "X": -1.23}, "gap_at_Γ_eV": {"r²SCAN+rVV10": 2.6, "PBE0-D3(BJ)": 4.58}}, "products": {"distances_Å": {"M–X": 2.05, "M–Y": 2.45, "Y–H": 3.89, "X–H": 0.98}, "Bader_charges": {"M": 1.92, "X": -1.28, "Y": -0.61, "H": 0.63}, "Y's_neighbours_Å": "Ga 2.45", "other_bonds_changed": {"made": {"Ga(M)–O": 1}, "parted": {"Ga–O": 1}}, "gap_at_Γ_eV": {"r²SCAN+rVV10": 2.21, "PBE0-D3(BJ)": 3.91}}, "atoms_about_M_in_the_products_Å": "Ga(M) 0.00 0.00 0.00; O -0.35 1.79 -0.54; O -1.94 -0.36 0.15; O 0.41 0.92 1.78; O(X) 0.00 -1.27 -1.61; O -0.01 -1.74 1.09; Br(Y) 2.43 -0.14 -0.32; H(H) -0.79 -1.28 -2.19; Ga 0.06 -2.77 -0.47; Ga -1.92 -1.69 1.53; Ga -0.27 2.77 1.12; O -0.99 1.04 -3.45; O -1.61 -3.57 -0.56; O -1.55 -1.72 -3.92; Ga 0.05 -2.30 -4.80", "rates": {"25 °C": {"free_energy_of_reaction_eV": -1.07}, "400 °C": {"free_energy_of_reaction_eV": -0.49}, "900 °C": {"free_energy_of_reaction_eV": 0.26}}}}, {"cell": 1, "atoms_M_and_X": [22, 47], "chosen_for": "being typical", "outcome": "Once put beside the bond, the molecule falls apart with no barrier. It was let go from a structure that the potential had relaxed with the molecule held together, which is no minimum, and which r²SCAN+rVV10 at 400 eV puts about 3.3 eV over the free gas. The products' lowest form is 0.23 eV under the path's own end.", "over_the_free_gas_and_the_bare_film_eV": {"products": {"r²SCAN+rVV10": 1.86, "r²SCAN": 2.32, "rev-vdW-DF2": 2.06, "PBE0-D3(BJ)": 1.79}}, "r²SCAN+rVV10": {"zero-point_energies_to_add_eV": {"products": 0.18}, "bare_film": {"M's_neighbours_Å": "O 1.96, O 1.96, O 1.99, O 2.00, O 2.01, O 2.05", "X's_neighbours_Å": "Ga 1.82, Ga 1.84, Ga 2.01", "angles_at_X_from_M_degrees": [112, 136], "distances_Å": {"M–X": 2.01}, "Bader_charges": {"M": 2.02, "X": -1.3}, "gap_at_Γ_eV": {"r²SCAN+rVV10": 2.6, "PBE0-D3(BJ)": 4.58}}, "products": {"distances_Å": {"M–X": 2.75, "M–Y": 2.41, "Y–H": 3.88, "X–H": 0.98}, "Bader_charges": {"M": 1.89, "X": -1.29, "Y": -0.51, "H": 0.63}, "Y's_neighbours_Å": "Ga 2.41, Ga 2.50, Ga 2.79", "other_bonds_changed": {"made": {"Ga–Br(Y)": 2, "Ga–O": 3}, "parted": {"Ga–O": 2, "Ga(M)–O": 1}}, "gap_at_Γ_eV": {"r²SCAN+rVV10": 2.17, "PBE0-D3(BJ)": 4.12}}, "atoms_about_M_in_the_products_Å": "Ga(M) 0.00 0.00 0.00; O -0.82 0.74 1.47; O 1.69 -0.54 0.55; O -0.82 -1.70 -0.03; O 1.03 1.78 -0.27; Br(Y) -0.31 0.09 -2.38; O(X) -2.30 1.41 -0.54; Ga 2.68 0.56 -0.55; Ga 0.20 2.30 1.83; H(H) -2.77 1.41 0.31; Ga -0.70 -2.58 -1.66; Ga -2.21 0.20 2.54; Ga -1.65 3.17 -0.75; O -0.80 3.57 0.79; Ga 1.71 -0.44 -3.76; O -3.12 -0.39 -2.80; Ga -3.58 1.10 -1.95; O -3.43 1.58 2.52; O -1.36 1.48 -4.53; O -3.27 2.64 -2.91; O -4.98 1.25 -0.80; O -3.11 4.27 -0.65", "rates": {"25 °C": {"free_energy_of_reaction_eV": 2.51}, "400 °C": {"free_energy_of_reaction_eV": 3.14}, "900 °C": {"free_energy_of_reaction_eV": 3.94}}}, "doubts": ["Some of these results are doubtful; see the notes after them."], "notes_on_the_results": {"doubts": ["With the gas taken from the path's start, the film relaxes to a form 2.11 eV over its first, so energies over the bare film may be too high by as much."]}}, {"cell": 2, "atoms_M_and_X": [22, 81], "chosen_for": "a low top", "outcome": "Once put beside the bond, the molecule falls apart with no barrier. It was let go from a structure that the potential had relaxed with the molecule held together, which is no minimum, and which r²SCAN+rVV10 at 400 eV puts about 0.9 eV over the free gas.", "over_the_free_gas_and_the_bare_film_eV": {"products": {"r²SCAN+rVV10": -0.9, "r²SCAN": -0.42, "rev-vdW-DF2": -0.78, "PBE0-D3(BJ)": -0.92}}, "r²SCAN+rVV10": {"zero-point_energies_to_add_eV": {"products": 0.16}, "bare_film": {"M's_neighbours_Å": "O 1.84, O 1.88, O 1.91, O 1.96, O 2.13", "X's_neighbours_Å": "Ga 1.80, Ga 1.87, Ga 1.96", "angles_at_X_from_M_degrees": [95, 106], "distances_Å": {"M–X": 1.96}, "Bader_charges": {"M": 1.94, "X": -1.29}, "gap_at_Γ_eV": {"r²SCAN+rVV10": 2.4, "PBE0-D3(BJ)": 4.38}}, "products": {"distances_Å": {"M–X": 2.95, "M–Y": 2.46, "Y–H": 3.77, "X–H": 0.99}, "Bader_charges": {"M": 1.88, "X": -1.32, "Y": -0.56, "H": 0.66}, "Y's_neighbours_Å": "Ga 2.46, Ga 2.69, Ga 3.03", "other_bonds_changed": {"made": {"Ga–Br(Y)": 1, "Ga–O": 4, "Ga(M)–O": 1}, "parted": {"Ga–O": 3}}, "gap_at_Γ_eV": {"r²SCAN+rVV10": 2.23, "PBE0-D3(BJ)": 4.01}}, "atoms_about_M_in_the_products_Å": "Ga(M) 0.00 0.00 0.00; O -0.88 -1.18 1.16; O 0.06 -0.10 -1.94; O -0.52 1.87 0.08; O 1.31 -1.56 -0.38; O -2.35 0.13 -0.36; Br(Y) 1.69 0.71 1.64; Ga 1.14 2.70 -0.08; O(X) 2.12 1.58 -1.31; Ga 1.89 0.19 -2.60; H(H) 2.91 2.07 -1.65; O 0.81 4.04 -1.34; O 3.67 -0.38 -2.66; O 2.37 1.19 -4.24; O 4.18 1.14 2.72; O 4.85 2.28 0.13; O 4.13 2.56 -2.64; O 3.41 4.85 -0.97; Ga 5.60 1.82 -1.70; Ga 4.25 1.44 -4.21; Ga 3.86 4.37 -2.66", "rates": {"25 °C": {"free_energy_of_reaction_eV": -0.28}, "400 °C": {"free_energy_of_reaction_eV": 0.32}, "900 °C": {"free_energy_of_reaction_eV": 1.1}}}, "doubts": ["Some of these results are doubtful; see the notes after them."], "notes_on_the_results": {"doubts": ["With the gas taken from the path's start, the film relaxes to a form 0.16 eV over its first, so energies over the bare film may be too high by as much."]}}, {"cell": 2, "atoms_M_and_X": [32, 53], "chosen_for": "being typical", "outcome": "With the bond already open, the molecule falls apart. It was let go from a structure that the potential had relaxed with the molecule held together, which is no minimum, and which r²SCAN+rVV10 at 400 eV puts about 2.8 eV over the free gas. The products' lowest form is 0.07 eV under the path's own end.", "over_the_free_gas_and_the_bare_film_eV": {"products": {"r²SCAN+rVV10": 1.06, "r²SCAN": 1.5, "rev-vdW-DF2": 1.46, "PBE0-D3(BJ)": 1.0}}, "r²SCAN+rVV10": {"zero-point_energies_to_add_eV": {"products": 0.18}, "bare_film": {"M's_neighbours_Å": "O 1.86, O 1.98, O 1.99, O 1.99, O 2.01, O 2.11", "X's_neighbours_Å": "Ga 1.82, Ga 1.89, Ga 2.01", "angles_at_X_from_M_degrees": [107, 131], "distances_Å": {"M–X": 2.01}, "Bader_charges": {"M": 2.02, "X": -1.3}, "gap_at_Γ_eV": {"r²SCAN+rVV10": 2.4, "PBE0-D3(BJ)": 4.38}}, "products": {"distances_Å": {"M–X": 3.58, "M–Y": 2.43, "Y–H": 2.44, "X–H": 0.98}, "Bader_charges": {"M": 1.91, "X": -1.28, "Y": -0.53, "H": 0.6}, "Y's_neighbours_Å": "Ga 2.43, Ga 2.43, Ga 2.96", "other_bonds_changed": {"made": {"Ga–O": 5, "Ga–O(X)": 1, "Ga–Br(Y)": 1}, "parted": {"Ga–O": 4, "Ga(M)–O": 1, "Ga–O(X)": 1}}, "gap_at_Γ_eV": {"r²SCAN+rVV10": 2.57, "PBE0-D3(BJ)": 4.53}}, "atoms_about_M_in_the_products_Å": "Ga(M) 0.00 0.00 0.00; O -0.68 -1.46 0.83; O 1.53 0.01 1.12; O -0.48 1.78 0.44; O -1.62 0.20 -1.16; Br(Y) 1.38 -1.13 -1.66; O 1.90 1.76 -0.88; H(H) 0.37 -3.05 -0.56; Ga -1.65 -3.06 0.54; O(X) -0.39 -3.39 -1.08; Ga -0.21 -2.49 -2.88; O -3.12 -2.48 -0.41; Ga 3.10 1.21 -2.26; O 1.04 -3.95 1.45; O 3.93 -0.48 -2.63; O 0.78 -1.90 -4.42; Ga 2.38 -4.47 0.26; O 2.14 -4.45 -1.59; O -1.60 -4.90 0.78; O -0.20 -4.31 -3.42; Ga 0.53 -5.24 -1.96", "rates": {"25 °C": {"free_energy_of_reaction_eV": 1.71}, "400 °C": {"free_energy_of_reaction_eV": 2.32}, "900 °C": {"free_energy_of_reaction_eV": 3.12}}}}, {"cell": 3, "atoms_M_and_X": [36, 50], "chosen_for": "being typical", "outcome": "Once put beside the bond, the molecule falls apart with no barrier. It was let go from a structure that the potential had relaxed with the molecule held together, which is no minimum, and which r²SCAN+rVV10 at 400 eV puts about 3.3 eV over the free gas. M and X stay bonded in the products.", "over_the_free_gas_and_the_bare_film_eV": {"products": {"r²SCAN+rVV10": 1.27, "r²SCAN": 1.73, "rev-vdW-DF2": 1.44, "PBE0-D3(BJ)": 1.24}}, "r²SCAN+rVV10": {"zero-point_energies_to_add_eV": {"products": 0.17}, "bare_film": {"M's_neighbours_Å": "O 1.80, O 1.84, O 1.85, O 1.89", "X's_neighbours_Å": "Ga 1.84, Ga 1.87, Ga 2.02", "angles_at_X_from_M_degrees": [114, 114], "distances_Å": {"M–X": 1.84}, "Bader_charges": {"M": 1.93, "X": -1.3}, "gap_at_Γ_eV": {"r²SCAN+rVV10": 2.53, "PBE0-D3(BJ)": 4.52}}, "products": {"distances_Å": {"M–X": 1.85, "M–Y": 2.65, "Y–H": 2.93, "X–H": 1.02}, "Bader_charges": {"M": 1.92, "X": -1.31, "Y": -0.58, "H": 0.66}, "Y's_neighbours_Å": "Ga 2.47, Ga 2.65, Ga 2.65", "other_bonds_changed": {"made": {"Ga–Br(Y)": 2, "Ga–O": 4, "Ga(M)–O": 1}, "parted": {"Ga–O(X)": 1, "Ga(M)–O": 1}}, "gap_at_Γ_eV": {"r²SCAN+rVV10": 2.16, "PBE0-D3(BJ)": 3.94}}, "atoms_about_M_in_the_products_Å": "Ga(M) 0.00 0.00 0.00; O -0.48 -0.07 -1.74; O 0.50 1.68 0.57; O(X) -0.35 -1.03 1.49; O 1.64 -0.73 -0.65; H(H) -1.25 -0.84 1.92; Br(Y) -2.54 0.72 -0.19; Ga 1.22 0.25 -2.59; O 2.16 0.10 2.16; Ga 0.68 -0.84 3.07; O -2.53 -2.33 0.30; O -1.76 2.27 2.23; O 0.04 0.86 3.53; Ga -1.12 -3.64 0.36; O -2.43 -0.67 2.89; Ga -3.31 1.22 2.30; O -0.23 -3.69 2.05; O 1.87 -2.29 3.02; Ga -3.50 -1.68 1.76; O -0.20 -1.58 4.61; O -4.64 -0.23 1.60; Ga -4.94 0.12 -0.24; O -3.99 2.77 1.22; Ga -2.03 -1.13 4.65; O -4.97 0.97 -1.90", "rates": {"25 °C": {"free_energy_of_reaction_eV": 1.91}, "400 °C": {"free_energy_of_reaction_eV": 2.55}, "900 °C": {"free_energy_of_reaction_eV": 3.38}}}, "doubts": ["Some of these results are doubtful; see the notes after them."], "notes_on_the_results": {"doubts": ["With the gas taken from the path's start, the film relaxes to a form 0.21 eV over its first, so energies over the bare film may be too high by as much."]}}], "run_times": ["r²SCAN+rVV10 relaxation of the film alone, in VASP, 3 runs (105 atoms): 396 to 876 s each on 16 vCPUs (AMD EPYC, Intel Xeon).", "a search for the reaction's paths with the learned potential PET-MAD and D3(BJ), 3 runs (107 atoms): 4,221 to 5,759 s each on 8 vCPUs (Intel Xeon).", "r²SCAN+rVV10 search for the saddle and its two sides, in VASP, with the learned potential PET-MAD choosing the steps, 5 runs (107 atoms): 913 to 3,281 s each on 16 vCPUs (AMD EPYC, Intel Xeon).", "r²SCAN+rVV10 relaxation of the products, in VASP, with the learned potential PET-MAD choosing the steps, 5 runs (107 atoms): 448 to 802 s each on 16 vCPUs (AMD EPYC, Intel Xeon).", "single points in r²SCAN+rVV10, then rev-vdW-DF2, then r²SCAN, then PBE0-D3(BJ), in VASP, 9 runs (2 to 107 atoms): 338 to 4,555 s each on 16 vCPUs (AMD EPYC, Intel Xeon).", "r²SCAN+rVV10 vibrations of the reacting atoms, by finite differences, in VASP, 10 runs (105 to 107 atoms): 1,307 to 2,880 s each on 16 vCPUs (AMD EPYC, Intel Xeon).", "r²SCAN+rVV10 single points with no spin, opposed spins and as a triplet, in VASP, 5 runs (107 atoms): 2,565 to 5,178 s each on 16 vCPUs (AMD EPYC, Intel Xeon).", "r²SCAN+rVV10 relaxation of the film once the gas is taken out, in VASP, with the learned potential PET-MAD choosing the steps, 5 runs (105 atoms): 891 to 2,675 s each on 16 vCPUs (AMD EPYC, Intel Xeon).", "r²SCAN+rVV10 relaxation and vibrations of the free gas, in VASP (2 atoms): 370 s on 16 vCPUs (AMD EPYC)."]}